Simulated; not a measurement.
{"step": "NH2NH* → NH2N* + H*", "face": "Ru(10-11)", "about": "Part of a network of reactions for the thermal atomic layer deposition of Ru on itself. The slab was cut from the crystal at rev-vdW-DF2's lattice (a = 2.711, c = 4.276 Å), and is 6.5 Å thick, with its lowest 50% of atoms held. In rev-vdW-DF2 its surface energy is 10% above that of the lowest face that was tried, (0001). In rev-vdW-DF2's tests of this slab with Cl, CO and an adatom, a finer k-mesh than the energies' moved an energy of adsorption by up to 0.02 eV (1.0%), a wider cell (where the site was the same) by 0.008 eV (0.4%), and more held layers by 0.09 eV (4.8%), where the percentages are of those energies' mean size.", "method": "Plane-wave PAW DFT in our DFT code. rev-vdW-DF2 made the structures and vibrations, from starts that learned potentials proposed, and r²SCAN+rVV10, optB88-vdW and RPBE are single points on those structures. optB88-vdW is close kin to rev-vdW-DF2, so their agreement shows little, and RPBE has no dispersion, so it binds large fragments too weakly. A star marks what is adsorbed. Each fragment is alone in its cell on a clean face, where a film that grows is crowded and rough. Energies are electronic, with no zero-point energy unless they say so. The slab is Ru56, with its lowest 28 atoms held, in a cell of 0.93 nm² by 22.5 Å, with a dipole correction. Its k-mesh is 2×2 shifted for structures and 3×3 for energies, which are extrapolated from a Gaussian smearing of 0.2 eV. Each energy had a search for lower electronic states. rev-vdW-DF2's also tested for a magnet, and the other methods have spin only where it found one. Wavenumbers are with the slab held still, so by the reduced mass the stretch of a bond to one of its atoms is too low, by up to about half where that atom is much the lighter. Reactants and products are each at their lowest found, and apart, from runs that aren't among those timed here. Atoms count as bonded within 1.22 times the sum of their covalent radii plus 0.1 Å, and hollows of different stacking aren't told apart.", "search": "The learned potential PET-MAD began 18 scans and 40 guesses with the bonds half made, and refined the lowest, which it also tried at 24 other places. Another learned potential climbed from 32 copies of the lowest tops. DFT tried 3 of the lowest paths, and a lower one may exist. Moves between sites and conformers are taken to be faster than the step. One calculator jumped between all these structures, which is the likely cause of any warning on its trajectory's energy.", "known_errors": ["Against 15 barriers of small molecules on Ru, Rh, Ir and NiAl, derived from measurements (three are those of functionals that match molecular beams, one of them RPBE), the mean absolute error was 0.41 eV (46% of the mean size) in rev-vdW-DF2, 0.50 (55%) in r²SCAN+rVV10, 0.35 (39%) in optB88-vdW and 0.16 (18%) in RPBE. On average rev-vdW-DF2 put the 7 from the gas 0.56 eV (77%) too low, the 5 splittings on the surface 0.29 eV (31%) too low and the 3 recombinations 0.28 eV (22%) too high. In rev-vdW-DF2, 29 differences between them of over 0.2 eV (0.87 on average) were 58% off, and 86% had the right sign. So rev-vdW-DF2 missed our pass mark (0.2 eV and 25%, with differences under 50% off and 85% right in sign). RPBE met it. Trends between faces are barely tested. No measured case had a halogen, a precursor or a large ligand, or was on Mo or a silicide.", "A random 162 steps were searched again on PET-MAD alone, about three times as hard and from another seed. In rev-vdW-DF2 its top was over 0.1 eV lower (about 14% of a typical barrier) in 24, and that much higher in 11. Only 10 of the lower ones were converged saddles that lead to the products, and those were at most 0.5 eV lower.", "As a test of the program alone, VASP made r²SCAN+rVV10 single points on the same structures for 1099 steps of smaller fragments without spin. Its barriers differed from our DFT code's by a mean 0.004 eV (0.6% of their mean size), and by at most 0.03."], "outcome": "The top is a saddle that was converged on DFT's forces, with a negative curvature along its mode. DFT relaxations from its two sides gave the structures before and after it. Those could stop at 0.05 eV/Å, so either may be a shelf and no true minimum.", "top_above_the_reactants_eV": {"rev-vdW-DF2": 1.31, "r²SCAN+rVV10": 1.39, "optB88-vdW": 1.33, "RPBE": 1.21, "range": "0.18 eV, 14% of their mean size (0.08 eV without RPBE)"}, "reaction_energy_eV": {"rev-vdW-DF2": -0.09, "r²SCAN+rVV10": -0.13, "optB88-vdW": -0.05, "RPBE": -0.08, "range": "0.08 eV, of values near zero (0.08 eV without RPBE)", "signs": "agree"}, "rates": {"about": "By transition-state theory, at kT/h over the highest in free energy of the top and the two sides, with no tunnelling, diffusion or count of equivalent paths. Where two fragments meet, a constant is per site, and is to be multiplied by both coverages. The adsorbate's atoms vibrate harmonically on a rigid slab, with imaginary modes and those under 50 cm⁻¹ raised to that, which understates the entropy of what is loosely bound.", "°C": [200, 300, 400], "forward": {"rev-vdW-DF2_zero_point_change_to_the_top_eV": -0.25, "rev-vdW-DF2_prefactor_over_the_top_at_300_°C_per_s": "5.7e+13", "log10_rate_constant_per_s": {"rev-vdW-DF2": [2.3, 4.4, 5.9], "r²SCAN+rVV10": [1.5, 3.7, 5.3], "optB88-vdW": [2.1, 4.2, 5.8], "RPBE": [3.3, 5.3, 6.6], "range": [1.8, 1.6, 1.3], "range_without_RPBE": [0.8, 0.7, 0.6]}}, "backward": {"rev-vdW-DF2_zero_point_change_to_the_top_eV": -0.04, "rev-vdW-DF2_prefactor_over_the_top_at_300_°C_per_s": "6.4e+12", "log10_rate_constant_per_s": {"rev-vdW-DF2": [-1.8, 0.8, 2.6], "r²SCAN+rVV10": [-3.0, -0.2, 1.8], "optB88-vdW": [-1.5, 1.0, 2.8], "RPBE": [-0.7, 1.7, 3.4], "range": [2.3, 1.9, 1.6], "range_without_RPBE": [1.5, 1.2, 1.0]}}}, "in_rev-vdW-DF2": {"apart": {"NH2NH*": "N to 2 Ru; N to 1 Ru", "H*": "H to 3 Ru", "NH2N*": "N to 4 Ru"}, "along_the_path": {"before": {"eV_against_the_top_on_the_structures_mesh": -1.23, "parting_N1–H2_Å": 1.03, "bonded": "N to 2 Ru; N to 1 Ru"}, "top": {"eV_against_the_top_on_the_structures_mesh": 0.0, "parting_N1–H2_Å": 1.34, "bonded": "N to 2 Ru; H to 2 Ru"}, "after": {"eV_against_the_top_on_the_structures_mesh": -1.41, "parting_N1–H2_Å": 4.12, "bonded": "N to 3 Ru; H to 3 Ru"}}, "at_the_top": {"bonds_to_the_slab_Å": {"N1–Ru(s)": [2.03, 2.04], "H2–Ru(s)": [1.97, 1.98]}, "own_bonds_Å": {"N1–H2": 1.34, "N1–N3": 1.37, "N3–H4": 1.02, "N3–H5": 1.02}, "bader_charge_e": -0.36, "bader_charges_e": {"N1": -0.58, "H2": 0.06, "N3": -0.61, "H4": 0.39, "H5": 0.39}, "work_function_eV": {"clean": 5.2, "with_it": 4.41}, "d_band_centre_of_the_bonded_atoms_when_clean_eV": -1.38, "largest_move_of_a_slab_atom_Å": 0.12, "wavenumbers_cm-1": "1080i 118 144 231 246 393 423 640 796 1071 1142 1234 1582 3336 3450", "structure_Å": "N1 0.00 0.00 1.34; H2 1.28 0.00 0.94; N3 -0.11 0.00 2.71; H4 0.26 0.86 3.14; H5 0.25 -0.85 3.14; Ru(s) -0.69 1.44 0.08; Ru(s) -0.69 -1.43 0.08; Ru(s) 2.00 1.38 -0.28; Ru(s) 2.00 -1.37 -0.27"}}, "run_times": ["a search for a fragment's poses with the learned potential PET-MAD (61 atoms): 67 s on 16 vCPUs (AMD EPYC).", "a search for a step's saddles with the learned potential PET-MAD (61 atoms): 616 s on 16 vCPUs (AMD EPYC).", "rev-vdW-DF2 search for a saddle and its ends in our DFT code, with the learned potential PET-MAD choosing the steps, 2 runs (61 atoms): 545 to 754 s each on 16 vCPUs (Intel Xeon).", "rev-vdW-DF2 relaxation of a slab in our DFT code (56 atoms): 27 s on 16 vCPUs (AMD EPYC).", "rev-vdW-DF2 single point on a slab in our DFT code, with a search for lower electronic states, 3 runs (56 to 61 atoms): 19 to 866 s each on 16 vCPUs (AMD EPYC, Intel Xeon).", "r²SCAN+rVV10 single point on a slab in our DFT code, with a search for lower electronic states, 2 runs (56 to 61 atoms): 134 to 180 s each on 16 vCPUs (AMD EPYC).", "optB88-vdW single point on a slab in our DFT code, with a search for lower electronic states, 2 runs (56 to 61 atoms): 45 to 63 s each on 16 vCPUs (AMD EPYC, Intel Xeon).", "RPBE single point on a slab in our DFT code, with a search for lower electronic states, 2 runs (56 to 61 atoms): 35 to 65 s each on 16 vCPUs (AMD EPYC, Intel Xeon).", "searches for saddles and their ends with a learned potential, and not DFT (61 atoms): 17 s on one shared H100.", "rev-vdW-DF2 force constants of an adsorbate by finite differences in our DFT code (61 atoms): 543 s on 16 vCPUs (Intel Xeon)."]}